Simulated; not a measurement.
{"formula": "Sc3Zr", "space_group": "P6_3/mmc", "property": "relaxed structure and formation energy", "method": {"name": "r²SCAN", "program": "dft", "known_error": "On alloys and other crystals with few anions or none in our tests, it missed measured formation enthalpies by 0.05 eV per atom and volumes by 1.5% on average. Its competing phases and elements may have used any of our builds. Put on one zero, their energies agreed within 0.13 meV per atom in nine of ten, but about one magnetic run in fifty ended in another state."}, "notes": ["A learned potential took the relaxation's first steps, and DFT finished it. No distortion of lower symmetry was looked for, except any that an order of spins or orbitals brings, so the crystal may be unstable against one.", "The hull is built from a list of measured and predicted phases of these elements, in the same method. Most of those were relaxed by a learned potential and then loosely by DFT, which in a few left the potential's cell as it was.", "In our tests the cohesive energies of 22 transition metals missed by 0.4 eV per atom on average, and a compound carries its elements' errors in proportion.", "The states at the Fermi level are averaged over about 0.1 eV.", "The formation energy is relative to hcp Sc (ferromagnetic in r²SCAN, unlike the real metal; the moments lower that metal by about 40 meV per Sc atom) and ω-Zr (lower in r²SCAN than its usual form).", "r²SCAN can give a metal moments that are too large, or that the real one lacks, and can choose the wrong order."], "values": {"formation_energy_eV_per_atom": 0.03, "energy_above_hull_meV_per_atom": 36, "cohesive_energy_eV_per_atom": 4.41, "band_gap_eV": 0.0, "states_at_fermi_level_per_eV_per_atom": 1.17, "unenhanced_sommerfeld_coefficient_mJ_per_K2_per_mol_of_atoms": 2.76, "density_g_per_cm3": 3.86, "volume_Å3_per_atom": 24.29, "magnetic_order": "ferromagnetic", "kind_of_order_is_decided_in_this_method": true, "net_moment_μB_per_formula_unit": 1.71, "dimensions_of_bonding": 3, "is_polar": false, "nearest_neighbours_Å": {"Sc–Zr": 3.21}, "neighbours": {"Sc": "4 Zr (2 at 3.21 and 2 at 3.28 Å) and 8 Sc (4 at 3.22, 2 at 3.27 and 2 at 3.30 Å) [anticuboctahedron]", "Zr": "12 Sc (6 at 3.21 and 6 at 3.28 Å) [anticuboctahedron]"}, "lowest_mixture_of_other_formulas": [{"formula": "Sc", "share_of_atoms": 0.719}, {"formula": "ScZr8", "space_group": "P6/mmm", "share_of_atoms": 0.281, "formation_energy_eV_per_atom": -0.02, "structure_is_by_analogy": true}], "energy_above_that_mixture_meV_per_atom": 36}, "structure": {"cell": {"a": 6.57, "c": 5.198}, "sites": [["Sc", "6h", 0.8327, 0.6654, 0.25], ["Zr", "2c", "1/3", "2/3", 0.25]], "relaxed_in": "r²SCAN", "before_relaxation": {"source": "a calculated one from the Alexandria database", "space_group": "P6_3/mmc", "cell": {"a": 6.572, "c": 5.12}, "sites": [["Sc", "6h", 0.8305, 0.661, 0.25], ["Zr", "2c", "1/3", "2/3", 0.25]]}}, "notes_on_the_results": {"notes": ["Another structure of this formula, one from OQMD in space group Pmmn, lies 7 meV per atom below the crystal. That structure has a formation energy of 0.023 eV per atom and 24.3 Å³ per atom, and is listed with 8 atoms in its primitive cell. On its own mesh of k-points, that structure's gap is zero in r²SCAN."]}, "run_times": {"relaxation_and_ground_state": ["The learned potential PET-MAD, first guess at the structure, which DFT may not use (8 atoms): 11 s on 4 vCPUs (AMD EPYC).", "r²SCAN single point, 27 runs (8 atoms): from 7 s (189 k-points, light settings) to 97 s (189 k-points, spin-polarised, light settings) on 4 vCPUs (Intel Xeon), summing to 22 min.", "r²SCAN single point, 9 runs (spin-polarised): from 6 s (16 atoms, 108 k-points, light settings) to 85 s (16 atoms, 320 k-points) on 16 vCPUs, summing to 3.2 min.", "r²SCAN relaxation, 2 runs (spin-polarised): 9 s (8 atoms, 252 k-points, 6 steps) and 38 s (16 atoms, 108 k-points, 5 steps) on 16 vCPUs.", "r²SCAN single point with band energies (8 atoms, 640 k-points, bands at 116 k-points, spin-polarised): 26 s on 16 vCPUs (Intel Xeon).", "Together these used 2.7 vCPU-hours."]}}